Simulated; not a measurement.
{"formula": "Na3InCl6", "space_group": "P-31c", "property": "Seebeck coefficient against doping and temperature", "of": {"carriers": "electrons"}, "method": {"name": "Boltzmann equation at a constant relaxation time, on HSE06's bands with spin–orbit coupling, as our own script fitted them to its levels and r²SCAN's", "program": "The DFT code and BoltzTraP2 26.3.1", "known_error": "In our only tests with gaps over 1 eV in r²SCAN, on three oxides and TiCoSb, whose gaps reach 2.2 eV, it fell short of all 14 measured coefficients, typically by a third."}, "notes": ["BoltzTraP2 interpolated the bands from 41 k-points that symmetry leaves distinct, and misses further points near the edges by about 5 meV.", "Each mass is that of one parabolic band with as many electrons and the same conductivity or Seebeck coefficient.", "The values without an axis are for grains of all orientations side by side.", "While one sign of carrier conducts, the coefficient depends on how the relaxation time changes with energy, and not on its length. The second set of values has scattering in proportion to the density of states, which in doped crystals missed measurements by more, nearly always falling short, and sometimes had the wrong sign.", "The highest power factor is sought among the dopings of 10¹⁷ to 10²¹ per cm³ that give the coefficient the carriers' own sign, and leave the Fermi level within 0.5 eV of the gap.", "Doping only moves the Fermi level in the static crystal's bands, which is crude at 10²¹ per cm³. Phonon drag and polarons are left out, and whether the crystal can be so doped or so heated isn't calculated.", "The remaining notes are on the crystal's structure and ground state.", "The gap of a halide in r²SCAN+rVV10 is typically 25 to 35% too narrow, by our tests."], "caution": "Some of these results are doubtful; see the notes after them.", "structure": {"cell": {"a": 6.825, "c": 12.326}, "sites": [["Na", "2a", 0, 0, 0.25], ["Na", "4f", "1/3", "2/3", 0.5377], ["In", "2c", "1/3", "2/3", 0.25], ["Cl", "12i", 0.0444, 0.3608, 0.1279]], "relaxed_in": "r²SCAN+rVV10", "starting_structure": "a calculated one from the Materials Project"}, "values": {"net_doping_per_cm3": [1e+18, 1e+19, 1e+20, 1e+21], "seebeck_coefficient_microvolt_per_K": {"300 K": [-448, -256, -99, -15], "600 K": [-545, -348, -165, -33], "900 K": [-600, -403, -212, -53]}, "seebeck_coefficient_with_scattering_by_density_of_states_microvolt_per_K": {"300 K": [-389, -199, -59, 41], "600 K": [-482, -286, -108, 41], "900 K": [-537, -340, -150, 20]}, "seebeck_coefficient_by_axis_microvolt_per_K": {"a": {"300 K": [-448, -254, -94, -9], "600 K": [-538, -341, -156, -18], "900 K": [-590, -392, -200, -35]}, "c": {"300 K": [-449, -257, -108, -21], "600 K": [-556, -359, -178, -48], "900 K": [-615, -417, -227, -71]}}, "conductivity_over_relaxation_time_1e18_per_ohm_m_s": {"300 K": [0.037, 0.36, 3.3, 16], "600 K": [0.032, 0.32, 3.0, 14], "900 K": [0.025, 0.25, 2.3, 12]}, "conductivity_over_relaxation_time_by_axis_1e18_per_ohm_m_s": {"a": {"300 K": [0.035, 0.34, 3.0, 13], "600 K": [0.029, 0.29, 2.6, 11], "900 K": [0.022, 0.22, 2.0, 8.9]}, "c": {"300 K": [0.042, 0.41, 3.8, 23], "600 K": [0.038, 0.38, 3.6, 21], "900 K": [0.032, 0.32, 3.0, 18]}}, "fermi_level_above_the_conduction_band_bottom_eV": {"300 K": [-0.07, 0.0, 0.1, 0.35], "600 K": [-0.2, -0.08, 0.07, 0.32], "900 K": [-0.36, -0.18, 0.01, 0.28]}, "conductivity_mass_in_electron_masses": {"300 K": [0.76, 0.77, 0.85, 1.7], "600 K": [0.88, 0.88, 0.96, 2.0], "900 K": [1.1, 1.1, 1.2, 2.4]}, "seebeck_mass_in_electron_masses": {"300 K": [0.7, 0.71, 0.77, 0.49], "600 K": [0.74, 0.75, 0.76, 0.55], "900 K": [0.76, 0.76, 0.76, 0.6]}, "highest_power_factor_over_relaxation_time_1e10_W_per_m_K2_s": {"300 K": 3.3, "600 K": 8.1, "900 K": 11}, "doping_at_that_power_factor_per_cm3": {"300 K": 6e+19, "600 K": 1e+20, "900 K": 2e+20}, "seebeck_coefficient_at_that_power_factor_microvolt_per_K": {"300 K": -127, "600 K": -155, "900 K": -174}, "gap_of_these_bands_eV": 5.36}, "ground_state": {"method": "r²SCAN+rVV10", "program": "dft", "energy_above_hull_meV_per_atom": 0, "magnetic_order": "none"}, "notes_on_the_results": {"notes": ["The bands are r²SCAN's, corrected by a fit to HSE06's own levels at 34 k-points. Near the edges the fit misses a point that is left out of it by about 5 meV, on average.", "The bands have a gap of 5.36 eV, against a gap of 4.58 eV in r²SCAN with spin–orbit coupling.", "Within 0.3 eV of their bottom, the conduction bands have minima at Γ (one valley). Near the valence band's top the fit misses one of HSE06's own levels by 25 meV."]}, "run_times": {"this_property": ["r²SCAN single point, 2 runs (20 atoms): 9 s (32 k-points) and 13 s (75 k-points) on 4 vCPUs (AMD EPYC).", "r²SCAN single point with band energies (20 atoms, 32 k-points, bands at 25 k-points): 6 s on 16 vCPUs (AMD EPYC).", "r²SCAN single point with band energies (20 atoms, 32 k-points, bands at 16 k-points): 16 s on 4 vCPUs (AMD EPYC).", "r²SCAN+SOC single point with band energies, 6 runs (20 atoms, 32 k-points): from 11 s (bands at 3 k-points) to 47 s (bands at 12 k-points) on 16 vCPUs, summing to 2.3 min.", "Gaussian-process model of a hybrid's correction to the bands, 3 runs: 1 to 2 s each on 4 vCPUs, summing to 4 s.", "HSE06+SOC single point with band energies, 4 runs (20 atoms, 12 k-points, light settings): from 84 s (bands at 6 k-points) to 3.2 min (bands at 9 k-points) on 32 vCPUs, summing to 8.5 min.", "BoltzTraP2, band interpolation and Boltzmann transport (20 atoms, 26 bands, 41 irreducible k-points): 6 s on 4 vCPUs (Intel Xeon).", "BoltzTraP2, band interpolation and search for valleys (20 atoms, 26 bands, 41 irreducible k-points): 2 s on 4 vCPUs (Intel Xeon).", "Together these used 5.2 vCPU-hours."]}}